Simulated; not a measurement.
{"formula": "ZrTiRu", "space_group": "P4/nmm", "property": "Bader charges", "method": {"name": "r²SCAN, with Bader's analysis of the density", "program": "our DFT code", "known_error": "In our tests on over 100 crystals, our DFT code's and VASP's mean charges of an element differed by 0.01 e in the median, and by about 0.3 e at most, in perchlorates, where our DFT code's match a calculation with all the electrons."}, "notes": ["A Bader charge is not an oxidation state: in a salt it's usually smaller, and in an alloy it also counts how the atoms share the space.", "Our own script averages the atoms' charges, and gives any maximum of the density on a bond between two like atoms of a non-metal or metalloid to those atoms.", "Electrons between the atoms, as in an electride, count as an atom's unless the density has a maximum there."], "structure": {"origin_choice": 2, "cell": {"a": 3.171, "c": 10.227}, "sites": [["Zr", "2c", 0.25, 0.25, 0.106], ["Ti", "2c", 0.25, 0.25, 0.4126], ["Ru", "2c", 0.25, 0.25, 0.7254]], "relaxed_in": "r²SCAN", "starting_structure": "a calculated one from the Alexandria database"}, "values": {"mean_charges_e": {"Zr": 0.86, "Ti": 0.96, "Ru": -1.74}, "mean_basin_volumes_Å3": {"Zr": 16.6, "Ti": 12.0, "Ru": 22.4}, "electrons_outside_the_atoms_per_formula_unit": 0.08}, "ground_state": {"method": "r²SCAN", "program": "our DFT code", "energy_above_hull_meV_per_atom": 93, "magnetic_order": "none"}, "notes_on_the_results": {"notes": ["The density has maxima away from the nuclei, whose 0.08 electrons per formula unit belong to no atom."]}, "run_times": {"this_property": ["Our DFT code, r²SCAN single point with Bader charges (6 atoms, 864 k-points): 31 s on 4 vCPUs (Intel Xeon)."]}}